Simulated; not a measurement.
{"formula": "Cs2PtBr3Cl", "space_group": "Amm2", "property": "band gap", "method": {"name": "HSE06, without phonons or spin–orbit coupling, but for the values that name the coupling", "program": "dft", "known_error": "We have no test on such crystals, and in our tests on nine compounds of Pd, Pt or Ir without moments, none an oxide, fluoride or chloride, HSE06 missed the measured gap by 0.3 eV on average, either way."}, "notes": ["If this gap lies between the filled and the empty d levels of Pt, excitations within that shell can absorb light far below it.", "The change that spin–orbit coupling makes to the gap is from HSE06 made self-consistent with it.", "Coordinates of k are in the reciprocal axes of the conventional cell."], "values": {"band_gap_eV": 3.13, "gap_type": "direct", "valence_top_at": "zone-boundary point k = (0, 0, 1)", "conduction_bottom_at": "zone-boundary point k = (0, 0, 1)", "least_direct_gap_eV": 3.13, "band_gap_with_spin_orbit_eV": 2.86, "least_direct_gap_with_spin_orbit_eV": 2.86}, "structure": {"cell": {"a": 4.845, "b": 10.351, "c": 10.877}, "sites": [["Cs", "4d", 0, 0.2398, 0], ["Pt", "2b", 0.5, 0, 0.2504], ["Br", "2b", 0.5, 0, 0.4749], ["Br", "4e", 0.5, 0.2371, 0.2498], ["Cl", "2b", 0.5, 0, 0.0365]], "relaxed_in": "r²SCAN+rVV10", "starting_structure": "a calculated one from the Open Quantum Materials Database"}, "ground_state": {"method": "r²SCAN+rVV10", "program": "dft", "energy_above_hull_meV_per_atom": 66, "band_gap_eV": 2.01, "band_gap_with_spin_orbit_eV": 1.71, "magnetic_order": "none"}, "run_times": {"this_property": ["HSE06 single point with band energies (7 atoms, 45 k-points, bands at 5 k-points): 19 s on 16 vCPUs (Intel Xeon).", "HSE06 single point (7 atoms, 16 k-points): 20 s on 16 vCPUs (Intel Xeon).", "HSE06+SOC single point (7 atoms, 16 k-points): 67 s on 16 vCPUs (Intel Xeon).", "Together these used 28 vCPU-minutes."]}}